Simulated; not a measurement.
{"formula": "Y3In2Ga2", "space_group": "C2/m", "property": "magnetic ground state among collinear orders", "method": {"name": "r²SCAN", "program": "dft", "known_error": "On metals with no moment on V to Ni or in an f shell in our tests, it told rightly whether a magnet has a net moment or is an antiferromagnet in 4 of 7, gave moments to 7 of 18 that have no magnetic order, and made weak magnets' moments several times too large. Its competing phases and elements may have used any of our builds. Put on one zero, their energies agreed within 0.13 meV per atom in nine of ten, but about one magnetic run in fifty ended in another state."}, "notes": ["The moments are spins alone, and a site's is that within a sphere whose radius is about 0.4 of its atom's shortest bond.", "A label such as Y2 counts that element's sites, in the structure's order."], "caution": "Some of these results are doubtful; see the notes after them.", "structure": {"cell": {"a": 11.498, "b": 4.063, "c": 8.164, "beta": 113.66}, "sites": [["Y", "2a", 0, 0, 0], ["Y", "4i", 0.1899, 0, 0.6542], ["In", "4i", 0.4605, 0, 0.6591], ["Ga", "4i", 0.3132, 0, 0.0586]], "relaxed_in": "r²SCAN", "starting_structure": "a calculated one from the Alexandria database"}, "values": {"magnetic_order": "ferromagnetic", "kind_of_order_is_decided_in_this_method": false, "net_moment_μB_per_formula_unit": 0.48, "magnetisation_T": 0.032, "site_moments_μB": {"Y2": 0.07}, "spin_polarisation_at_fermi_level_percent": -16, "list_of_orders": [{"order": "parallel spins", "energy_meV_per_magnetic_atom": -2.7}, {"order": "no moments", "energy_meV_per_magnetic_atom": 0}]}, "ground_state": {"method": "r²SCAN", "program": "dft", "energy_above_hull_meV_per_atom": 52}, "notes_on_the_results": {"notes": ["By their coarse meshes of k-points, the list's energies can be several meV off.", "The polarisation is averaged over about 0.1 eV, and is negative since it favours the minority spin.", "The magnetic order is undecided, since the lowest states are too close to rank with confidence. One of them has no moments, and the values are for another. DFT often gives a metal weak moments that the real one lacks, so this one's may not be real.", "This is the lowest state found from eight collinear starts. The list's distances and energies, per magnetic atom, are from rougher runs with fewer k-points, on the structure relaxed from parallel spins. With the full k-points, and relaxed only where that promised a gain, the best other state lies 1.6 meV per magnetic atom higher. The atoms that count as magnetic here are 2/3 of the Y."]}}